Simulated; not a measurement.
{"molecule": "Ti(OtBu)2", "what": "The cross section and rate for the ionisation of bis(tert-butoxo)titanium by electrons, with its polarisability, in the gas", "formula": "C8H18O2Ti", "ligands": {"OtBu": "tert-butoxo"}, "about": "Each species is calculated as one molecule in vacuum, in its lowest form found. Molecules are chosen to fill series, and some have never been made.", "series": ["The ions of M(OtBu)2, in the gas", "The ions of TiX2, in the gas", "The ions of Ti(OtBu)ₙ, in the gas"], "method": {"structure": "The lowest form found of the neutral, a triplet, from starts that the learned potential OrbMol-v2 proposed. It was relaxed in ωB97X-D3(BJ), in PySCF.", "cross_section": "The binary-encounter-Bethe (BEB) model of Kim and Rudd (Phys. Rev. A 50, 3954), a formula with no fitted constant, on the binding and kinetic energies of Hartree–Fock orbitals from PySCF 2.15.1. Those are in def2-TZVP. The level with the largest share (99%) of the orbital that ωB97X-D3(BJ)'s ion lacks is moved to ωB97M-V's vertical ionisation energy, as is any that lies above that, and the others keep Hartree–Fock's energies, which are often too deep. The rates depend strongly on those levels, so they're rougher than the peak. It's the total over all the ions that a collision gives, but leaves out excitation followed by autoionisation. Orbitals of like energies are listed together. Atoms beyond Ne have that basis uncontracted, and SBKJC core potentials, after Huo and Kim (Chem. Phys. Lett. 319, 576). Ionisation from those cores is left out.", "on_G₀W₀'s_levels": "The same sum, on ωB97X-D3(BJ)'s orbitals in that basis, with their binding energies from PySCF's G₀W₀ (density-fitted, by analytic continuation), and with no level moved. Each estimates a band of the photoelectron spectrum, without spin–orbit coupling, though beyond about 20 eV a real band often breaks up into satellites. Levels that DFT puts deeper than 40 eV only keep DFT's energies, and are marked so. A level's make-up is Löwdin's, in the free atoms' orbitals. Each spin has levels of its own, which only roughly stand for the ion's multiplets.", "dipole_and_polarisability": "ωB97M-V without its VV10 term, in PySCF, with all electrons in x2c-TZVPPall and diffuse functions. The polarisability is the electronic part alone, from the dipole in small static fields."}, "checks_against_measurements": ["On 1 measured peak cross section of a transition metal's compound, BEB on Hartree–Fock's levels is off by 0.30 Å² (2.0%), but that is too few to judge. BEB on G₀W₀'s levels is off by 9.7%.", "The rates, and the cross sections away from the peak, aren't checked.", "On 23 measured first photoelectron bands of transition metals' compounds (mostly closed shells), G₀W₀ is off by a mean of 0.25 eV (2.6%) and at most 0.7 eV, which passes the limit of 5% that was set beforehand. Their deeper levels aren't checked.", "On 16 measured polarisabilities (of hydrides, halides, three metallocenes and OsO4), ωB97M-V is off by a mean of 0.31 Å³ (3.6%), which passes the limit of 6% that was set beforehand, as do its trends. It had no case like this one, so this counts as unchecked."], "vertical_ionisation_energy_eV": {"ωB97M-V": 6.32, "PBE0-D3(BJ)": 6.32, "r²SCAN-D4": 6.32, "B2GP-PLYP-D3(BJ)": 6.27}, "Hartree–Fock_orbitals_[binding_eV,kinetic_eV,electrons]": [[7.4, 44.1, 1, "moved to the ionisation energy"], [11.0, 54.1, 2], [11.3, 50.2, 4], [11.5, 48.7, 2], [11.7, 100.0, 1], [13.3, 36.7, 8], [13.7, 28.4, 4], [13.7, 45.0, 2], [14.3, 37.9, 2], [14.8, 29.0, 8], [16.5, 30.4, 8], [16.7, 35.3, 2], [17.3, 36.1, 2], [20.0, 44.4, 2], [20.6, 45.3, 2], [25.2, 34.8, 8], [28.3, 42.8, 4], [35.0, 68.4, 3], [35.5, 68.7, 1], [47.2, 65.9, 2], [48.4, 63.3, 1], [50.9, 65.1, 3], [77.9, 37.0, 1], [80.7, 37.1, 1], [305.4, 435.9, 16], [558.1, 794.4, 4]], "BEB_cross_section_Å²": {"8 eV": 0.266, "10 eV": 0.56, "12 eV": 1.02, "15 eV": 2.98, "20 eV": 8.76, "30 eV": 17.6, "50 eV": 25.3, "70 eV": 27.3, "100 eV": 27.0, "200 eV": 21.9, "500 eV": 13.1, "1000 eV": 7.97}, "its_peak": {"eV": 79, "Å²": 27.4}, "BEB_rate_coefficient_for_Maxwellian_electrons_m³_per_s": {"kT = 2 eV": {"value": 8.8e-16, "with_the_methods'_highest_and_lowest_ionisation_energies": [8.8e-16, 9e-16]}, "kT = 3 eV": {"value": 5.4e-15, "with_the_methods'_highest_and_lowest_ionisation_energies": [5.4e-15, 5.4e-15]}, "kT = 5 eV": {"value": 3.3e-14, "with_the_methods'_highest_and_lowest_ionisation_energies": [3.3e-14, 3.3e-14]}, "kT = 10 eV": {"value": 1.8e-13, "with_the_methods'_highest_and_lowest_ionisation_energies": [1.8e-13, 1.8e-13]}}, "on_G₀W₀'s_levels": {"G₀W₀_levels_[binding_eV,kinetic_eV,electrons,make-up]": [[6.4, 48.6, 1, "51% Ti 4s, 45% Ti 3d"], [7.6, 102.8, 1, "93% Ti 3d"], [9.8, 55.8, 4, "66% O 2p, 24% C 2p"], [10.3, 53.4, 4, "47% O 2p, 32% C 2p"], [12.4, 36.5, 8, "54% C 2p, 29% H 1s"], [12.7, 47.8, 2, "40% C 2p, 35% O 2p"], [13.0, 29.1, 4, "57% C 2p, 42% H 1s"], [13.4, 39.6, 2, "46% C 2p, 28% H 1s"], [13.9, 28.9, 8, "56% C 2p, 32% H 1s"], [15.3, 29.8, 8, "63% C 2p, 22% H 1s"], [15.5, 36.2, 2, "51% C 2p, 20% H 1s"], [15.9, 36.6, 2, "54% C 2p"], [17.9, 45.7, 2, "28% C 2p, 24% H 1s"], [18.4, 47.5, 2, "26% O 2p, 21% C 2s"], [22.3, 35.6, 8, "47% C 2s, 32% H 1s"], [24.5, 45.0, 4, "49% C 2s"], [29.6, 67.5, 4, "57% O 2s"], [42.1, 64.4, 3, "98% Ti 3p", "DFT's"], [43.7, 64.7, 3, "98% Ti 3p", "DFT's"], [67.3, 36.6, 1, "98% Ti 3s", "DFT's"], [68.8, 36.7, 1, "98% Ti 3s", "DFT's"], [279.5, 435.5, 16, "99% C 1s", "DFT's"], [522.0, 793.8, 4, "100% O 1s", "DFT's"]], "BEB_cross_section_Å²": {"8 eV": 0.244, "10 eV": 0.656, "12 eV": 1.69, "15 eV": 4.73, "20 eV": 11.7, "30 eV": 21.6, "50 eV": 29.8, "70 eV": 31.7, "100 eV": 31.0, "200 eV": 24.8, "500 eV": 14.7, "1000 eV": 8.93}, "its_peak": {"eV": 76, "Å²": 31.7}, "BEB_rate_coefficient_for_Maxwellian_electrons_m³_per_s": {"kT = 2 eV": 1.2e-15, "kT = 3 eV": 7.5e-15, "kT = 5 eV": 4.4e-14, "kT = 10 eV": 2.2e-13}, "agreement": "Its first level, at 6.42 eV, is 2% above ωB97M-V's vertical ionisation energy. Its peak is 16% above that on Hartree–Fock's levels, and its rate at kT = 3 eV is 40% above theirs."}, "in_ωB97M-V": {"dipole_moment_D": 0.21, "mean_polarisability_Å³": 23.8}, "atoms_in_ωB97X-D3(BJ)_Å": "Ti 0.000 0.000 0.000; C -2.375 -3.144 -0.277; C -1.058 -2.874 -1.011; C -1.270 -2.903 -2.528; C 0.009 -3.892 -0.597; O -0.606 -1.585 -0.654; H -2.772 -4.141 -0.526; H -3.126 -2.389 -0.557; H -2.219 -3.092 0.812; H -0.325 -2.677 -3.046; H -1.624 -3.892 -2.861; H -2.015 -2.147 -2.821; H 0.961 -3.670 -1.103; H -0.295 -4.918 -0.858; H 0.176 -3.844 0.491; C 1.026 3.701 1.299; C 1.118 2.315 1.946; C 0.257 2.253 3.211; C 2.575 1.967 2.268; O 0.627 1.365 1.025; H 1.399 4.483 1.979; H -0.020 3.930 1.043; H 1.623 3.727 0.374; H 0.306 1.245 3.653; H -0.794 2.472 2.965; H 0.599 2.981 3.963; H 2.635 0.958 2.705; H 3.007 2.685 2.984; H 3.180 1.983 1.348", "run_times": ["ωB97X-D3(BJ) relaxations of a neutral species, with its vibrations, and its single points in four functionals and with spin–orbit coupling, and its ions at that structure, its Hartree–Fock orbitals and its dipole in small fields, in PySCF (29 atoms): 3,654 s on 16 vCPUs (AMD EPYC).", "ωB97X-D3(BJ) single points of a neutral and its cation, with the neutral's Hartree–Fock orbitals and G0W0 levels, in PySCF (29 atoms): 809 s on 16 vCPUs (Intel Xeon)."]}